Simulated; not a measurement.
{"formula": "Rb3CePm2S6", "space_group": "C2/m", "property": "relaxed structure and formation energy", "method": {"name": "r²SCAN+rVV10", "program": "our DFT code", "known_error": "On compounds with a large volume per atom in our tests, it missed measured formation enthalpies by 0.06 eV per atom and volumes by 1.7% on average. Its competing phases and elements may have used any of our builds. Put on one zero, their energies agreed within 0.13 meV per atom in nine of ten, but about one magnetic run in fifty ended in another state."}, "notes": ["A learned potential took the relaxation's first steps, and DFT finished it. No distortion of lower symmetry was looked for, except any that an order of spins or orbitals brings, so the crystal may be unstable against one.", "The hull is built from a list of measured and predicted phases of these elements, in the same method. Most of those were relaxed by a learned potential and then loosely by DFT, which in a few left the potential's cell as it was.", "The density takes Pm's mass number as 145.", "A label such as Rb1 counts that element's sites, in the structure's order.", "The formation energy is relative to bcc Rb, fcc Ce, double hcp Pm and orthorhombic S₈.", "Our list of phases has no other structure of this formula, so none was compared.", "Pm is calculated as trivalent, with its 4f electrons held in the core, so their moment and levels are left out. Its PAW file is pslibrary's, regenerated with an added f projector that was set by agreement with VASP.", "Holding 4f in the core leaves false steps in formation energy from one lanthanide to the next. The energy above the hull mostly cancels these steps. r²SCAN leaves the 4f electron of trivalent Ce at the Fermi level, which can make an insulator a metal. A partly filled 4f shell has several states in r²SCAN, and a calculation can end in one that is up to 0.1 eV per atom above the lowest. A frozen 4f shell overstates the lanthanides' contraction. In our r²SCAN tests against measured cells, insulators' volumes were typically 2% too large with Pr or Nd and 1 to 2% too small with Dy to Tm, against 0.5% too large with Y, La or Lu.", "Promethium has no stable isotope, so this crystal is radioactive.", "Beside the open 4f shell of trivalent Ce, Eu or Yb, the gap in r²SCAN+rVV10 usually opens at the 4f levels, and was 4 to 8 times too narrow in our tests on five oxides.", "r²SCAN+rVV10 can choose the wrong magnetic order, or give one to a crystal that really has none.", "The moment on Ce is the spin alone, without the orbital moment, which opposes the spin and is usually larger."], "caution": "Some of these results are doubtful; see the notes after them.", "structure": {"cell": {"a": 7.253, "b": 12.563, "c": 7.991, "beta": 107.61}, "sites": [["Rb", "2a", 0, 0, 0], ["Rb", "4g", 0, 0.3337, 0], ["Ce", "2d", 0, 0.5, 0.5], ["Pm", "4h", 0, 0.1666, 0.5], ["S", "4i", 0.2301, 0, 0.699], ["S", "8j", 0.2345, 0.3319, 0.699]], "relaxed_in": "r²SCAN+rVV10", "before_relaxation": {"source": "a calculated one from the Alexandria database", "space_group": "C2/m", "cell": {"a": 7.3, "b": 12.644, "c": 8.071, "beta": 107.55}, "sites": [["Rb", "2a", 0, 0, 0], ["Rb", "4g", 0, 0.3332, 0], ["Ce", "2d", 0, 0.5, 0.5], ["Pm", "4h", 0, 0.1666, 0.5], ["S", "4i", 0.2304, 0, 0.696], ["S", "8j", 0.2327, 0.3325, 0.6959]]}}, "values": {"formation_energy_eV_per_atom": -2.139, "energy_above_hull_meV_per_atom": 0, "band_gap_eV": 0.71, "gap_is_direct": true, "least_direct_gap_eV": 0.71, "density_g_per_cm3": 4.21, "volume_Å3_per_atom": 28.91, "magnetic_order_without_the_4f_moments_of_Pm": "ferromagnetic", "kind_of_order_is_decided_in_this_method": false, "net_moment_without_the_4f_moments_of_Pm_μB_per_formula_unit": 1.0, "dimensions_of_bonding": 3, "is_polar": false, "nearest_neighbours_Å": {"Pm–S": 2.84, "Ce–S": 2.87, "Rb–S": 3.32}, "neighbours": {"Rb1": "6 S (2 at 3.32 and 4 at 3.34 Å) [RbS₆ octahedron, angles 78 to 102°]", "Rb2": "6 S (2 at 3.32 and 4 at 3.34 Å) [RbS₆ octahedron, angles 78 to 102°]", "Ce": "6 S at 2.87 Å [CeS₆ octahedron, angles 85 to 95°]", "Pm": "6 S at 2.84 Å [PmS₆ octahedron, angles 85 to 94°]", "S1": "2 Pm at 2.84 Å, 1 Ce at 2.87 Å and 3 Rb (1 at 3.32 and 2 at 3.34 Å)", "S2": "2 Pm at 2.84 Å, 1 Ce at 2.87 Å and 3 Rb (1 at 3.32 and 2 at 3.34 Å)"}, "lowest_mixture_of_other_formulas": [{"formula": "RbPmS2", "space_group": "R-3m", "share_of_atoms": 0.667, "formation_energy_eV_per_atom": -2.145, "structure_is_by_analogy": true}, {"formula": "RbCeS2", "space_group": "R-3m", "share_of_atoms": 0.333, "formation_energy_eV_per_atom": -2.128, "structure_is_from": "the Materials Project"}], "energy_above_that_mixture_meV_per_atom": 0}, "notes_on_the_results": {"notes": ["Through its 6 S, Ce shares edges with 6 Pm. Through its 6 S, Pm shares edges with 3 Ce and 3 Pm. That count leaves out Rb.", "The magnetic order is undecided, since the lowest states are too close to rank with confidence. The spins lie 7.3 Å or more apart and hardly couple, so they would be paramagnetic at all but the lowest temperatures.", "The band gap is direct, at the zone-boundary point k = (0, 1, 0). Both edges of the gap belong to the majority spin. The valence bands are as high at Γ, to within 0.01 eV. Here k is in the reciprocal axes of the conventional cell."]}, "run_times": {"relaxation_and_ground_state": ["The learned potential PET-OMat, first guess at the structure, which DFT may not use (12 atoms): 9 s on 4 vCPUs (AMD EPYC).", "Our DFT code, r²SCAN+rVV10 single point, 5 runs (12 atoms): from 12 s (36 k-points, light settings) to 30 s (40 k-points, spin-polarised, light settings) on 4 vCPUs (Intel Xeon), summing to 1.9 min.", "Our DFT code, r²SCAN+rVV10 single point, 4 runs (24 atoms, spin-polarised, light settings): from 20 s (18 k-points) to 33 s (20 k-points) on 16 vCPUs (Intel Xeon), summing to 96 s.", "Our DFT code, r²SCAN+rVV10 relaxation (12 atoms, 4×4×4 k-mesh, spin-polarised, 4 steps): 25 s on 16 vCPUs (Intel Xeon).", "Our DFT code, r²SCAN+rVV10 single point, 4 runs (spin-polarised): from 19 s (24 atoms, 18 k-points, light settings) to 55 s (24 atoms, 54 k-points) on 16 vCPUs (Intel Xeon), summing to 2.5 min.", "Our DFT code, r²SCAN+rVV10 single point with band energies, 2 runs (12 atoms, 108 k-points, spin-polarised): 39 s (bands at 17 k-points) and 73 s (bands at 111 k-points) on 16 vCPUs (Intel Xeon).", "Together these used 1.8 vCPU-hours."]}}